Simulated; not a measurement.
{"formula": "KPd2O3", "space_group": "R-3m", "property": "Bader charges", "method": {"name": "r²SCAN, with Bader's analysis of the density", "program": "our DFT code", "known_error": "In our tests on over 100 crystals, our DFT code's and VASP's mean charges of an element differed by 0.01 e in the median, and by about 0.3 e at most, in perchlorates, where our DFT code's match a calculation with all the electrons."}, "notes": ["Sites are numbered by element in the order of the structure's list, and are given only where an element's atoms differ by 0.05 e or more.", "A Bader charge is not an oxidation state: in a salt it's usually smaller, and in an alloy it also counts how the atoms share the space.", "Our own script averages the atoms' charges, and gives any maximum of the density on a bond between two like atoms of a non-metal or metalloid to those atoms."], "caution": "The crystal's structure or ground state is in some doubt; see the notes after the results.", "values": {"mean_charges_e": {"K": 0.87, "Pd": 0.98, "O": -0.94}, "charges_of_unlike_sites_e": {"Pd1": 1.42, "Pd2": 0.83}, "mean_basin_volumes_Å3": {"K": 19.4, "Pd": 17.0, "O": 12.8}}, "structure": {"cell": {"a": 6.127, "c": 18.382}, "sites": [["K", "6c", 0, 0, 0.1706], ["Pd", "3a", 0, 0, 0], ["Pd", "9e", 0.5, 0, 0], ["O", "18h", 0.1668, 0.8332, 0.7213]], "relaxed_in": "r²SCAN", "starting_structure": "a measured one from the Crystallography Open Database"}, "ground_state": {"method": "r²SCAN", "program": "our DFT code", "energy_above_hull_meV_per_atom": 0, "magnetic_order": "none"}, "notes_on_the_results": {"notes": ["The basins leave out 8% of the cell, where the density is under 0.001 electrons per bohr³.", "The remaining notes are on the crystal's structure and ground state.", "In our tests on compounds of Rh, Ir, Pd, Pt or Au with oxygen or a halogen, so narrow a gap in r²SCAN was typically 45 to 65% narrower than HSE06's, which may itself be too wide."]}, "run_times": {"this_property": ["Our DFT code, r²SCAN single point with Bader charges (12 atoms, 200 k-points): 14 s on 4 vCPUs (AMD EPYC)."]}}